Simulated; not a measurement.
{"formula": "Hg3BeTe4", "space_group": "P-43m", "property": "Bader charges", "method": {"name": "r²SCAN+rVV10, with Bader's analysis of the density", "program": "our DFT code", "known_error": "In our tests on over 100 crystals, our DFT code's and VASP's mean charges of an element differed by 0.01 e in the median, and by about 0.3 e at most, in perchlorates, where our DFT code's match a calculation with all the electrons."}, "notes": ["A Bader charge is not an oxidation state: in a salt it's usually smaller, and in an alloy it also counts how the atoms share the space.", "Our own script averages the atoms' charges, and gives any maximum of the density on a bond between two like atoms of a non-metal or metalloid to those atoms.", "The values leave out spin–orbit coupling.", "The remaining notes are on the crystal's structure and ground state.", "The ground state's two gaps alone don't show whether spin–orbit coupling has inverted the bands.", "Without spin–orbit coupling, a narrow gap in r²SCAN+rVV10 of a compound of Sb, Te, Hg or Tl can be too wide as well as too narrow.", "With spin–orbit coupling a gap in r²SCAN+rVV10 is usually too narrow, unless the bands are inverted, so it needn't be nearer the real one than the gap without."], "structure": {"cell": {"a": 6.295}, "sites": [["Hg", "3c", 0, 0.5, 0.5], ["Be", "1a", 0, 0, 0], ["Te", "4e", 0.227, 0.227, 0.227]], "relaxed_in": "r²SCAN+rVV10", "starting_structure": "a calculated one, made by putting other elements into a structure from the Materials Project or the Crystallography Open Database and relaxing it with the learned potential PET-OMat"}, "values": {"mean_charges_e": {"Hg": 0.17, "Be": 1.54, "Te": -0.51}, "mean_basin_volumes_Å3": {"Hg": 29.3, "Be": 3.3, "Te": 39.6}}, "ground_state": {"method": "r²SCAN+rVV10", "program": "our DFT code", "energy_above_hull_meV_per_atom": 28, "magnetic_order": "none"}, "run_times": {"this_property": ["Our DFT code, r²SCAN+rVV10 single point with Bader charges (8 atoms, 256 k-points): 18 s on 4 vCPUs (Intel Xeon)."]}}